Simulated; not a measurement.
{"formula": "Pd7InSn2", "space_group": "I4/mmm", "property": "relaxed structure and formation energy", "method": {"name": "r²SCAN", "program": "dft", "known_error": "On alloys and other crystals with few anions or none in our tests, it missed measured formation enthalpies by 0.05 eV per atom and volumes by 1.5% on average. Its competing phases and elements may have used any of our builds. Put on one zero, their energies agreed within 0.13 meV per atom in nine of ten, but about one magnetic run in fifty ended in another state."}, "notes": ["A learned potential took the relaxation's first steps, and DFT finished it. No distortion of lower symmetry was looked for, except any that an order of spins or orbitals brings, so the crystal may be unstable against one.", "The values with spin–orbit coupling rest on a further run, with no atom moved. All the others leave it out.", "The hull is built from a list of measured and predicted phases of these elements, in the same method. Most of those were relaxed by a learned potential and then loosely by DFT, which in a few left the potential's cell as it was.", "In our tests the cohesive energies of 22 transition metals missed by 0.4 eV per atom on average, and a compound carries its elements' errors in proportion.", "The states at the Fermi level are averaged over about 0.1 eV.", "A label such as Pd1 counts that element's sites, in the structure's order.", "The formation energy is relative to fcc Pd (ferromagnetic in r²SCAN, unlike the real metal; the moments lower that metal by about 10 meV per Pd atom), tetragonal In and grey Sn.", "Our list of phases has no other structure of this formula, so none was compared.", "r²SCAN puts grey tin, the reference for Sn, about 0.1 eV per atom too far below white tin, the metal (against the real difference in Mehl et al., arXiv:2010.07168). So a metal's formation energy can be about 0.1 eV too high for each Sn atom, as our fit to measured intermetallics also finds, with a wide scatter. That changes its energy above the hull only where elemental Sn is a competing phase."], "structure": {"cell": {"a": 4.076, "c": 21.517}, "sites": [["Pd", "2a", 0, 0, 0], ["Pd", "4d", 0, 0.5, 0.25], ["Pd", "8g", 0, 0.5, 0.0904], ["In", "2b", 0, 0, 0.5], ["Sn", "4e", 0, 0, 0.1696]], "relaxed_in": "r²SCAN", "before_relaxation": {"source": "a calculated one from the Alexandria database", "space_group": "I4/mmm", "cell": {"a": 4.086, "c": 22.045}, "sites": [["Pd", "2a", 0, 0, 0], ["Pd", "4d", 0, 0.5, 0.25], ["Pd", "8g", 0, 0.5, 0.0902], ["In", "2b", 0, 0, 0.5], ["Sn", "4e", 0, 0, 0.1696]]}}, "values": {"formation_energy_eV_per_atom": -0.456, "energy_above_hull_meV_per_atom": 72, "cohesive_energy_eV_per_atom": 4.22, "band_gap_eV": 0.0, "states_at_fermi_level_per_eV_per_atom": 0.35, "unenhanced_sommerfeld_coefficient_mJ_per_K2_per_mol_of_atoms": 0.82, "density_g_per_cm3": 10.19, "volume_Å3_per_atom": 17.88, "magnetic_order": "none", "formation_energy_with_spin_orbit_eV_per_atom": -0.451, "band_gap_with_spin_orbit_eV": 0.0, "states_at_fermi_level_with_spin_orbit_per_eV_per_atom": 0.35, "dimensions_of_bonding": 3, "is_polar": false, "nearest_neighbours_Å": {"Pd–Sn": 2.66, "Pd–In": 2.82, "Pd–Pd": 2.82}, "neighbours": {"Pd1": "8 Pd at 2.82 Å and 4 In at 2.88 Å [cuboctahedron]", "Pd2": "4 Sn at 2.67 Å and 6 Pd (4 at 2.88 and 2 at 3.44 Å)", "Pd3": "2 Sn at 2.66 Å, 7 Pd (2 at 2.82, 4 at 2.88 and 1 at 3.44 Å) and 2 In at 2.82 Å", "In": "12 Pd (8 at 2.82 and 4 at 2.88 Å) [cuboctahedron]", "Sn": "8 Pd (4 at 2.66 and 4 at 2.67 Å) [cube]"}, "lowest_mixture_of_other_formulas": [{"formula": "Pd3Sn", "space_group": "Pm-3m", "share_of_atoms": 0.4, "formation_energy_eV_per_atom": -0.5, "structure_is_from": "the Materials Project"}, {"formula": "Pd2In", "space_group": "Pnma", "share_of_atoms": 0.3, "formation_energy_eV_per_atom": -0.566, "structure_is_from": "the Materials Project"}, {"formula": "Pd2Sn", "space_group": "Pnma", "share_of_atoms": 0.3, "formation_energy_eV_per_atom": -0.528, "structure_is_from": "the Materials Project"}], "energy_above_that_mixture_meV_per_atom": 72}, "notes_on_the_results": {"notes": ["No lower state came from starting with parallel spins."]}, "run_times": {"relaxation_and_ground_state": ["The learned potential PET-MAD, first guess at the structure, which DFT may not use (10 atoms): 16 s on 4 vCPUs (AMD EPYC).", "r²SCAN single point, 5 runs (10 atoms): from 17 s (64 k-points, spin-polarised) to 39 s (576 k-points) on 4 vCPUs (Intel Xeon), summing to 2.3 min.", "r²SCAN relaxation (10 atoms, 243 k-points, 5 steps): 10 s on 16 vCPUs (Intel Xeon).", "r²SCAN single point with band energies (10 atoms, 256 k-points, bands at 119 k-points): 12 s on 16 vCPUs (Intel Xeon).", "r²SCAN single point with density of states (10 atoms, 147 k-points, 1,176-point k-mesh for the density of states): 42 s on 4 vCPUs (Intel Xeon).", "r²SCAN+SOC single point with density of states (10 atoms, 147 k-points, 1,176-point k-mesh for the density of states): 17 s on 16 vCPUs (AMD EPYC).", "Together these used 23 vCPU-minutes."]}}